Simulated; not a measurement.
{"formula": "Ba2Am(BO3)2", "space_group": "C2/m", "property": "band gap", "method": {"name": "HSE06, without phonons or spin–orbit coupling", "program": "our DFT code", "known_error": "We have no test on such magnets, and in our tests on four magnetic dioxides of actinides HSE06 missed the measured gap by 0.3 eV on average."}, "notes": ["The least direct gap is taken within one spin.", "With americium this gap may depend on the code: in our one test, of its diiodide, VASP's was 0.4 eV narrower than our DFT code's.", "HSE06 with spin–orbit coupling isn't set up here for magnets.", "Spin–orbit coupling, which is left out, splits a partly filled f shell, and may change this gap markedly.", "Coordinates of k are in the reciprocal axes of the conventional cell.", "The remaining notes are on the crystal's structure and ground state.", "Nearly all the compounds of Am from which the hull is built are copies of like elements' compounds, so a missing competing phase is likelier than usual.", "A partly filled 5f shell has several states in r²SCAN, and a calculation can end in one that is up to 0.1 eV per atom above the lowest, with another gap and another ranking of the magnetic orders. In our tests against measurement, r²SCAN bound trivalent americium too weakly, by about 0.8 eV for each Am atom, and tetravalent by 0.4. So it can make americium divalent where it really isn't.", "The ground state's moments on americium are the spins alone, without the orbital moments that spin–orbit coupling brings. In trivalent americium, the usual kind, the orbital moment cancels the spin, so americium may really have no moment.", "r²SCAN can give a metal moments that are too large, or that the real one lacks, and can choose the wrong order."], "caution": "The crystal's structure or ground state is in some doubt; see the notes after the results.", "structure": {"cell": {"a": 9.862, "b": 5.46, "c": 6.971, "beta": 120.03}, "sites": [["Ba", "4i", 0.2062, 0, 0.6851], ["Am", "2a", 0, 0, 0], ["B", "4i", 0.4487, 0, 0.2539], ["O", "4i", 0.2881, 0, 0.1644], ["O", "8j", 0.0306, 0.2809, 0.2964]], "relaxed_in": "r²SCAN", "starting_structure": "a guess, made by putting other elements into another crystal's structure, with its cell estimated from like compounds, by learned potentials and a fit to DFT's volumes"}, "values": {"band_gap_eV": 0.55, "gap_type": "indirect", "valence_top_at": "zone-boundary point k = (1, 0, −0.5)", "conduction_bottom_at": "Γ", "least_direct_gap_eV": 0.6, "least_direct_gap_at": "Γ", "band_gap_with_spin_orbit_eV": null}, "ground_state": {"method": "r²SCAN", "program": "our DFT code", "energy_above_hull_meV_per_atom": 22, "band_gap_eV": 0.0, "band_gap_with_spin_orbit_eV": 0.0, "magnetic_order": "ferromagnetic", "kind_of_order_is_decided_in_this_method": false}, "notes_on_the_results": {"notes": ["Both edges belong to the majority spin.", "The structure was relaxed as a metal's, since r²SCAN leaves it no gap.", "The remaining notes are on the crystal's structure and ground state.", "The magnetic order is undecided, since the lowest states are too close to rank with confidence.", "r²SCAN puts the filled 5f levels of americium too high and the empty ones too low, which can close a gap, and then makes its magnetic order unreliable. Such salts are usually insulators, so the real crystal may well have a gap.", "Spin–orbit coupling takes the ground state's density of states at the Fermi level from 0.08 to 0.40 per eV per atom."]}, "run_times": {"this_property": ["Our DFT code, HSE06 single point with band energies, 2 runs (11 atoms, 100 k-points, bands at 5 k-points, spin-polarised): 3.1 to 4.7 min each on 16 vCPUs (Intel Xeon).", "Our DFT code, PBEsol+U single point (11 atoms, 16 k-points, spin-polarised): 14 s on 4 vCPUs (Intel Xeon).", "Our DFT code, HSE06 single point (11 atoms, 100 k-points, spin-polarised): 95 s on 16 vCPUs (Intel Xeon).", "Together these used 2.5 vCPU-hours."]}}